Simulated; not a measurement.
{"formula": "K2Nb3Cl9", "space_group": "C2/m", "property": "effective masses", "method": {"name": "r²SCAN+rVV10 without spin–orbit coupling or phonons, as the bare bands' conductivity masses, averaged over each edge's carriers at 300 K", "program": "The DFT code and BoltzTraP2 26.3.1"}, "notes": ["A carrier's mass is the harmonic mean over directions.", "The distance to the next band is the least at one k-point, among the states within 0.1 eV of the edge.", "A density-of-states mass gives the effective density of states at 300 K, and can lie under the conductivity mass where a band isn't parabolic.", "Coordinates of k are in the reciprocal axes of the conventional cell.", "The remaining notes are on the crystal's structure and ground state.", "The gap of a halide in r²SCAN+rVV10 is typically 25 to 35% too narrow, by our tests."], "caution": "Some of these results are doubtful; see the notes after them.", "values": {"electron_mass_mₑ": 20, "electron_masses_by_direction_mₑ": {"at 11° from a": 16, "along b": 21, "at 11° from the normal to the ab plane": 24}, "electron_density_of_states_mass_mₑ": 13, "effective_density_of_conduction_states_at_300_K_per_cm3": 1.1e+21, "conduction_bottom_at": "near k = (0.76, 0, −0.39)", "distance_to_the_next_conduction_band_eV": 0.0, "hole_mass_mₑ": 8.2, "hole_masses_by_direction_mₑ": {"at 15° from the normal to the bc plane": 5.8, "along b": 7.0, "at 15° from c": 19}, "hole_density_of_states_mass_mₑ": 6.4, "effective_density_of_valence_states_at_300_K_per_cm3": 4.1e+20, "valence_top_at": "zone-boundary point k = (0, 0, 0.5)", "distance_to_the_next_valence_band_eV": 0.85}, "structure": {"cell": {"a": 10.08, "b": 16.279, "c": 9.381, "beta": 115.42}, "sites": [["K", "8j", 0.1026, 0.1611, 0.3197], ["Nb", "4i", 0.3835, 0, 0.1364], ["Nb", "8j", 0.1375, 0.4105, 0.1433], ["Cl", "4g", 0, 0.2878, 0], ["Cl", "4i", 0.172, 0, 0.6632], ["Cl", "4i", 0.237, 0, 0.3023], ["Cl", "8j", 0.0253, 0.3937, 0.3274], ["Cl", "8j", 0.1892, 0.2026, 0.6737], ["Cl", "8j", 0.2002, 0.1068, 0.9915]], "relaxed_in": "r²SCAN+rVV10", "starting_structure": "a calculated one from the Materials Project"}, "ground_state": {"method": "r²SCAN+rVV10", "program": "dft", "energy_above_hull_meV_per_atom": 0, "magnetic_order": "none"}, "notes_on_the_results": {"notes": ["HSE06 puts the conduction bottom at Γ, so the electrons' masses may differ from these.", "A check of the slopes at some points suggests that the interpolation makes the electrons about 8% too heavy."], "on_the_method": {"known_error": "We have no test on bands as narrow as its electrons' and holes', whose masses depend strongly on the functional, and whose real carriers often hop as small polarons."}}, "run_times": {"this_property": ["r²SCAN+rVV10 single point with band energies, 6 runs (28 atoms, 20 k-points): from 9 s (bands at 2 k-points) to 71 s (bands at 320 k-points) on 16 vCPUs (AMD EPYC), summing to 4.0 min.", "BoltzTraP2, band interpolation and Boltzmann transport (28 atoms, 9 bands, 210 irreducible k-points): 6 s on 4 vCPUs (AMD EPYC).", "Together these used 65 vCPU-minutes."]}}